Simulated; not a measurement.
{"formula": "Co6ZnAl5", "space_group": "Cmmm", "property": "magnetic ground state among collinear orders", "method": {"name": "r²SCAN", "program": "dft", "known_error": "On metals of V to Ni other than oxides and halides in our tests, it told rightly whether a magnet has a net moment or is an antiferromagnet in 82 of 96, made strong magnets' net moments 14% too large on average, and gave moments to 13 of 22 that have no magnetic order. Its competing phases and elements may have used any of our builds. Put on one zero, their energies agreed within 0.13 meV per atom in nine of ten, but about one magnetic run in fifty ended in another state."}, "notes": ["The moments are spins alone, and a site's is that within a sphere whose radius is about 0.4 of its atom's shortest bond.", "A label such as Co1 counts that element's sites, in the structure's order.", "r²SCAN puts the magnetic metals Cr, Fe and Co too low in energy beside many of their compounds, so one that has been made can seem unstable, most of all where that element is among its competing phases.", "Plain r²SCAN's moments in the antiferromagnetic metals that we tested were about right where the measured ones are large, but 1 to 2 μB too high where those are about 2 μB or less. Plain r²SCAN also gives moments, small or large, to many metals that have no magnetic order."], "caution": "Some of these results are doubtful; see the notes after them.", "structure": {"cell": {"a": 3.997, "b": 11.994, "c": 5.645}, "sites": [["Co", "4k", 0, 0, 0.2529], ["Co", "8n", 0, 0.3322, 0.2507], ["Zn", "2b", 0.5, 0, 0], ["Al", "2c", 0.5, 0, 0.5], ["Al", "4i", 0, 0.1657, 0], ["Al", "4j", 0, 0.1669, 0.5]], "relaxed_in": "r²SCAN", "starting_structure": "a calculated one from the Alexandria database"}, "values": {"magnetic_order": "antiferromagnetic", "kind_of_order_is_decided_in_this_method": false, "net_moment_μB_per_formula_unit": 0.0, "site_moments_μB": {"Co1": [0.2, -0.2], "Co2": [0.14, -0.14]}, "list_of_orders": [{"order": "the ground state's order (spins opposed in all of the Co1–Co1 pairs at 2.79 Å, 1/3 of the Co2–Co2 pairs at 2.81 Å and all at 2.83 Å)", "energy_meV_per_magnetic_atom": -0.9}, {"order": "spins opposed in none of the Co1–Co1 pairs at 2.79 Å, 1/3 of the Co2–Co2 pairs at 2.81 Å and none at 2.83 Å", "energy_meV_per_magnetic_atom": -0.9}, {"order": "no moments", "energy_meV_per_magnetic_atom": 0}]}, "ground_state": {"method": "r²SCAN", "program": "dft", "energy_above_hull_meV_per_atom": 28}, "notes_on_the_results": {"notes": ["By their coarse meshes of k-points, the list's energies can be several meV off.", "The magnetic order is undecided, since the lowest states are too close to rank with confidence. The values are for one of them. Spins are opposed in all of the Co1–Co1 pairs at 2.79 Å and in 1/3 of the Co2–Co2 pairs at 2.81 Å. The spins form alternating (001) layers, 2.8 Å apart. DFT often gives a metal weak moments that the real one lacks, so this one's may not be real.", "This is the lowest state found from nine collinear starts. The list's distances and energies, per Co, are from rougher runs with fewer k-points, on the structure relaxed from parallel spins. With the two compared states relaxed and with the full k-points, this state lies 1.0 meV per Co below the state without moments."]}}